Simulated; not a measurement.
{"formula": "CaLaGaAl", "space_group": "F-43m", "property": "plasma frequency and Fermi velocity", "method": {"name": "r²SCAN", "program": "The DFT code and BoltzTraP2 26.3.1", "known_error": "In our tests on 28 metals, its plasma frequencies missed the measured ones by 13% in the median and were mostly too high, most of all in the magnets Fe and FeSn, at 1.7 and 2.6 times the measured."}, "notes": ["BoltzTraP2 interpolated the bands from 455 irreducible k-points. The sums over the Fermi surface are at 300 K, without spin–orbit coupling. The plasma frequency is Drude's, unscreened. All electrons are taken to have one mean free path λ, which isn't calculated. Correlations that make electrons heavier are left out."], "structure": {"cell": {"a": 7.488}, "sites": [["Ca", "4a", 0, 0, 0], ["La", "4b", 0.5, 0.5, 0.5], ["Ga", "4c", 0.25, 0.25, 0.25], ["Al", "4d", 0.75, 0.75, 0.75]], "relaxed_in": "r²SCAN", "starting_structure": "a calculated one from the Alexandria database"}, "values": {"plasma_frequency_eV": 4.59, "rms_fermi_velocity_1e5_m_per_s": 5.99, "resistivity_times_mean_free_path_1e-16_ohm_m2": 14.7}, "ground_state": {"method": "r²SCAN", "program": "dft", "energy_above_hull_meV_per_atom": 119, "magnetic_order": "none"}, "notes_on_the_results": {"notes": ["On their own k-mesh, these sums have 0.59 states per eV and atom at the Fermi level."]}, "run_times": {"this_property": ["r²SCAN single point with band energies, 7 runs (4 atoms, 432 k-points): from 6 s (bands at 35 k-points) to 45 s (bands at 320 k-points) on 4 vCPUs, summing to 2.5 min.", "BoltzTraP2, band interpolation and Boltzmann transport, 4 runs (4 atoms): from 8 s (3 bands, 35 irreducible k-points) to 16 s (4 bands, 455 irreducible k-points) on 4 vCPUs (AMD EPYC), summing to 41 s.", "Together these used 13 vCPU-minutes."]}}